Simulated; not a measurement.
{"step": "Mo((CH3)3CN)2* → Mo(CH3C(CH2)(CH3)N)((CH3)3CN)* + H*", "face": "Mo(321)", "about": "Part of a network of reactions for the thermal atomic layer deposition of Mo on itself. The slab was cut from the crystal at rev-vdW-DF2's lattice (a = 3.149 Å), and is 8.2 Å thick, with its lowest 45% of atoms held. It has narrow (110) terraces, between close-packed steps. In rev-vdW-DF2's tests of this slab with Cl, CO and an adatom, a finer k-mesh than the energies' moved an energy of adsorption by up to 0.02 eV (0.9%), a wider cell (where the site was the same) by 0.010 eV (0.5%), and more held layers by 0.007 eV (0.4%), where the percentages are of those energies' mean size.", "method": "Plane-wave PAW DFT in our DFT code. rev-vdW-DF2 made the structures and vibrations, from starts that learned potentials proposed, and r²SCAN+rVV10, optB88-vdW and RPBE are single points on those structures. optB88-vdW is close kin to rev-vdW-DF2, so their agreement shows little, and RPBE has no dispersion, so it binds large fragments too weakly. A star marks what is adsorbed. Each fragment is alone in its cell on a clean face, where a film that grows is crowded and rough. Energies are electronic, with no zero-point energy unless they say so. The slab is Mo99, with its lowest 45 atoms held, in a cell of 1.67 nm² by 27.5 Å, with a dipole correction. Its k-mesh is 2×2 shifted for structures and 2×2 shifted for energies, which are extrapolated from a Gaussian smearing of 0.2 eV. Each energy had a search for lower electronic states. rev-vdW-DF2's also tested for a magnet, and the other methods have spin only where it found one. Wavenumbers are with the slab held still, so by the reduced mass the stretch of a bond to one of its atoms is too low, by up to about half where that atom is much the lighter. Reactants and products are each at their lowest found, and apart, from runs that aren't among those timed here. Atoms count as bonded within 1.22 times the sum of their covalent radii plus 0.1 Å, and hollows of different stacking aren't told apart.", "search": "The learned potential PET-MAD began 18 scans and 40 guesses with the bonds half made, and refined the lowest, which it also tried at 24 other places. Another learned potential climbed from 32 copies of the lowest tops. DFT tried 3 of the lowest paths, and a lower one may exist. Moves between sites and conformers are taken to be faster than the step. One calculator jumped between all these structures, which is the likely cause of any warning on its trajectory's energy.", "known_errors": ["Against 15 barriers of small molecules on Ru, Rh, Ir and NiAl, derived from measurements (three are those of functionals that match molecular beams, one of them RPBE), the mean absolute error was 0.41 eV (46% of the mean size) in rev-vdW-DF2, 0.50 (55%) in r²SCAN+rVV10, 0.35 (39%) in optB88-vdW and 0.16 (18%) in RPBE. On average rev-vdW-DF2 put the 7 from the gas 0.56 eV (77%) too low, the 5 splittings on the surface 0.29 eV (31%) too low and the 3 recombinations 0.28 eV (22%) too high. In rev-vdW-DF2, 29 differences between them of over 0.2 eV (0.87 on average) were 58% off, and 86% had the right sign. So rev-vdW-DF2 missed our pass mark (0.2 eV and 25%, with differences under 50% off and 85% right in sign). RPBE met it. Trends between faces are barely tested. No measured case had a halogen, a precursor or a large ligand, or was on Mo or a silicide.", "In all 26 whole reactions that were checked against tabulated enthalpies (of metal halides, carbonyls and RuO₄), all four methods put the way from the gaseous precursor to the film too far uphill, by a mean 1.6 to 1.9 eV a molecule (47% to 57% of the mean size). Their spread doesn't show this error, and how it's shared among the steps is unknown.", "A random 162 steps were searched again on PET-MAD alone, about three times as hard and from another seed. In rev-vdW-DF2 its top was over 0.1 eV lower (about 14% of a typical barrier) in 24, and that much higher in 11. Only 10 of the lower ones were converged saddles that lead to the products, and those were at most 0.5 eV lower.", "As a test of the program alone, VASP made r²SCAN+rVV10 single points on the same structures for 1099 steps of smaller fragments without spin. Its barriers differed from our DFT code's by a mean 0.004 eV (0.6% of their mean size), and by at most 0.03."], "outcome": "The top is a saddle that was converged on DFT's forces, with a negative curvature along its mode. DFT relaxations from its two sides gave the structures before and after it. Those could stop at 0.05 eV/Å, so either may be a shelf and no true minimum.", "top_above_the_reactants_eV": {"rev-vdW-DF2": 0.49, "r²SCAN+rVV10": 0.53, "optB88-vdW": 0.55, "RPBE": 0.5, "range": "0.06 eV, 12% of their mean size (0.06 eV without RPBE)"}, "reaction_energy_eV": {"rev-vdW-DF2": -1.01, "r²SCAN+rVV10": -1.12, "optB88-vdW": -0.96, "RPBE": -0.99, "range": "0.16 eV, 16% of their mean size (0.16 eV without RPBE)", "signs": "agree"}, "rates": {"about": "By transition-state theory, at kT/h over the highest in free energy of the top and the two sides, with no tunnelling, diffusion or count of equivalent paths. Where two fragments meet, a constant is per site, and is to be multiplied by both coverages. The adsorbate's atoms vibrate harmonically on a rigid slab, with imaginary modes and those under 50 cm⁻¹ raised to that, which understates the entropy of what is loosely bound.", "°C": [200, 300, 400], "forward": {"rev-vdW-DF2_zero_point_change_to_the_top_eV": -0.15, "rev-vdW-DF2_prefactor_over_the_top_at_300_°C_per_s": "3.7e+12", "log10_rate_constant_per_s": {"rev-vdW-DF2": [8.9, 9.6, 10.1], "r²SCAN+rVV10": [8.5, 9.3, 9.8], "optB88-vdW": [8.3, 9.1, 9.7], "RPBE": [8.8, 9.5, 10.0], "range": [0.6, 0.5, 0.4], "range_without_RPBE": [0.6, 0.5, 0.4]}}, "backward": {"rev-vdW-DF2_zero_point_change_to_the_top_eV": 0.0, "rev-vdW-DF2_prefactor_over_the_top_at_300_°C_per_s": "8.1e+12", "log10_rate_constant_per_s": {"rev-vdW-DF2": [-3.0, -0.2, 1.8], "r²SCAN+rVV10": [-4.7, -1.6, 0.6], "optB88-vdW": [-3.1, -0.3, 1.7], "RPBE": [-3.0, -0.2, 1.8], "range": [1.7, 1.4, 1.2], "range_without_RPBE": [1.7, 1.4, 1.2]}}}, "in_rev-vdW-DF2": {"apart": {"Mo((CH3)3CN)2*": "Mo to 6 Mo; N to 2 Mo (×2)", "Mo(CH3C(CH2)(CH3)N)((CH3)3CN)*": "Mo to 6 Mo; C to 2 Mo; H to 1 Mo; N to 3 Mo; N to 2 Mo", "H*": "H to 2 Mo"}, "along_the_path": {"before": {"eV_against_the_top_on_the_structures_mesh": -0.48, "parting_C16–H19_Å": 1.13, "bonded": "Mo to 6 Mo; N to 2 Mo (×2); C to 1 Mo"}, "top": {"eV_against_the_top_on_the_structures_mesh": 0.0, "parting_C16–H19_Å": 1.54, "bonded": "Mo to 6 Mo; N to 2 Mo; C to 1 Mo; H to 2 Mo; N to 3 Mo"}, "after": {"eV_against_the_top_on_the_structures_mesh": -1.07, "parting_C16–H19_Å": 2.77, "bonded": "Mo to 6 Mo; N to 2 Mo (×2); C to 2 Mo; H to 1 Mo; H to 2 Mo"}}, "at_the_top": {"bonds_to_the_slab_Å": {"Mo1–Mo(s)": [2.42, 2.78, 2.8, 2.96, 2.98, 3.03], "N15–Mo(s)": [2.1, 2.12], "C16–Mo(s)": [2.32], "H19–Mo(s)": [1.83, 2.08], "N29–Mo(s)": [2.15, 2.16, 2.62]}, "own_bonds_Å": {"C2–C6": 1.54, "C6–C7": 1.53, "C6–C11": 1.53, "Mo1–N15": 2.06, "C6–N15": 1.5, "C16–C20": 1.53, "C20–C21": 1.53, "C20–C25": 1.53, "Mo1–N29": 2.04, "C20–N29": 1.52}, "bader_charge_e": -1.62, "bader_charges_e": {"Mo1": 0.65, "C2": 0.0, "C6": 0.34, "C7": 0.02, "C11": 0.02, "N15": -1.25, "C16": -0.23, "C20": 0.32, "C21": 0.01, "C25": 0.01, "N29": -1.23}, "work_function_eV": {"clean": 4.46, "with_it": 3.78}, "d_band_centre_of_the_bonded_atoms_when_clean_eV": -0.18, "largest_move_of_a_slab_atom_Å": 0.14, "wavenumbers_cm-1": "918i 59 60 72 87 111 137 143 158 192 206 210 218 226 227 248 259 281 281 295 336 368 371 382 413 486 491 506 517 530 550 648 729 763 787 862 893 897 900 909 914 926 946 997 1006 1010 1051 1111 1151 1181 1196 1199 1201 1338 1340 1341 1356 1369 1381 1407 1412 1415 1417 1422 1426 1430 1436 1442 1450 1575 2873 2891 2895 2907 2917 2929 2968 2970 2972 2985 2992 2994 2998 3002 3004 3008 3011", "structure_Å": "Mo1 0.00 0.00 0.80; C2 1.45 -3.66 2.99; H3 1.63 -3.98 4.03; H4 0.65 -4.29 2.57; H5 2.37 -3.83 2.41; C6 1.05 -2.17 2.96; C7 2.18 -1.33 3.57; H8 3.12 -1.49 3.01; H9 2.35 -1.62 4.61; H10 1.95 -0.26 3.53; C11 -0.25 -1.98 3.76; H12 -1.08 -2.53 3.29; H13 -0.12 -2.35 4.79; H14 -0.52 -0.92 3.82; N15 0.82 -1.74 1.55; C16 -2.02 3.61 2.35; H17 -1.23 4.38 2.45; H18 -2.76 3.80 3.13; H19 -3.20 3.54 1.37; C20 -1.46 2.18 2.39; C21 -2.51 1.24 3.00; H22 -3.46 1.30 2.43; H23 -2.18 0.19 2.95; H24 -2.70 1.51 4.05; C25 -0.17 2.18 3.21; H26 -0.35 2.52 4.24; H27 0.59 2.83 2.74; H28 0.26 1.16 3.26; N29 -1.14 1.68 0.99; Mo(s) 2.02 0.71 -1.35; Mo(s) -0.36 -0.67 -1.50; Mo(s) -2.40 0.99 -0.62; Mo(s) 0.06 2.38 -0.64; Mo(s) -0.21 -2.89 0.10; Mo(s) 2.27 -1.46 0.06; Mo(s) -1.99 3.98 0.06; Mo(s) -4.47 2.62 0.00"}}, "notes": ["Whatever has over nine atoms other than H is in a wider cell than the rest. Each energy is taken against its own cell's clean slab."], "run_times": ["a search for a fragment's poses with the learned potential PET-MAD (128 atoms): 1,039 s on 16 vCPUs (AMD EPYC).", "a search for a step's saddles with the learned potential PET-MAD (128 atoms): 1,138 s on 16 vCPUs (AMD EPYC).", "rev-vdW-DF2 search for a saddle and its ends in our DFT code, with the learned potential PET-MAD choosing the steps, 2 runs (128 atoms): 1,147 to 1,918 s each on 16 vCPUs (AMD EPYC, Intel Xeon).", "rev-vdW-DF2 relaxation of a slab in our DFT code (99 atoms): 82 s on 16 vCPUs (AMD EPYC).", "rev-vdW-DF2 single point on a slab in our DFT code, with a search for lower electronic states, 3 runs (99 to 128 atoms): 55 to 1,073 s each on 16 vCPUs (AMD EPYC).", "r²SCAN+rVV10 single point on a slab in our DFT code, with a search for lower electronic states, 2 runs (99 to 128 atoms): 239 to 317 s each on 16 vCPUs (AMD EPYC).", "optB88-vdW single point on a slab in our DFT code, with a search for lower electronic states, 2 runs (99 to 128 atoms): 92 to 105 s each on 16 vCPUs (AMD EPYC, Intel Xeon).", "RPBE single point on a slab in our DFT code, with a search for lower electronic states, 2 runs (99 to 128 atoms): 40 to 74 s each on 16 vCPUs (AMD EPYC).", "searches for saddles and their ends with a learned potential, and not DFT (128 atoms): 26 s on one shared H100.", "rev-vdW-DF2 force constants of an adsorbate by finite differences in our DFT code, 5 runs (128 atoms): 1,417 to 4,597 s each on 16 vCPUs (AMD EPYC, Intel Xeon)."]}